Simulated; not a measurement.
{"title": "First ligand exchange, on hydroxylated monoclinic HfO₂(-111), with 2.3 terminal OH and 2.3 bridging OH per nm²: GeCl₄ binds at O–H and loses Cl as HCl", "sort": "first ligand exchange", "process": "Steps of this sort occur in a precursor's half-cycle of atomic layer deposition. These molecules and this surface are one of many combinations that were calculated for comparison, and need not be a working process.", "equation": "O–H* + GeCl₄ → O–GeCl₃* + HCl", "notation": "A star marks what is bound to the surface.", "surface": "hydroxylated monoclinic HfO₂(-111), with 2.3 terminal OH and 2.3 bridging OH per nm²", "molecules": ["GeCl₄, germanium tetrachloride", "HCl, hydrogen chloride"], "series": [{"series": "on several surfaces: GeCl₄ binds at X–H and loses Cl as HCl", "what_changes": "the surface", "here": "hydroxylated monoclinic HfO₂(-111), with 2.3 terminal OH and 2.3 bridging OH per nm²"}, {"series": "on hydroxylated monoclinic HfO₂(-111), with 2.3 terminal OH and 2.3 bridging OH per nm²: MCl₄ binds at O–H and loses Cl as HCl", "what_changes": "the central atom M", "here": "Ge"}, {"series": "on hydroxylated monoclinic HfO₂(-111), with 2.3 terminal OH and 2.3 bridging OH per nm²: GeL₄ binds at O–H and loses L as HL", "what_changes": "the ligand L", "here": "Cl"}], "method": {"slab": "The slab was cut from the bulk crystal, with 3 trilayers, of which the lowest is held. Water was split on it, at places that were sought with the learned potential PET-MAD and ranked in r²SCAN+rVV10. Its back has the same ending, which is held too. The cell has r²SCAN+rVV10's own lattice constants. A terminal OH can lean over to bridge two Hf at almost no change of energy, so an adsorbate can move it. On the like face of ZrO₂ every OH is bridging. For this record DFT relaxed all but the 45 held atoms of the slab's 126 (Hf₃₆H₁₂O₇₈), in a periodic cell of 11.87 by 12.09 Å at 114° (1.31 nm²) that is 27.5 Å high. Any DFT that went into making the slab beforehand, as for its lattice constants, was done in our DFT code, another plane-wave PAW code.", "dft": "Plane-wave PAW DFT in VASP 6.6.1, with a cutoff of 500 eV, the Γ point alone, Gaussian smearing of 0.01 eV and a dipole correction. Each gas is one molecule in a box, at the same cutoff. The PAW datasets are VASP's Cl_h, Ge_d, H_GW, Hf_sv_GW and O_GW_new, whose projectors are applied in real space on slabs. Structures were converged on r²SCAN+rVV10's own forces, to 0.03 eV/Å unless a doubt says otherwise, by our optimiser, in which a learned potential only chooses the next point. Each energy is then a single point from a fresh start, with its total moment held at a whole number. Where a closed shell on a slab had orbitals that polarise easily, or a narrow gap, a start with opposed moments was tried too, and a triplet if that won, if the gap was narrow or, in r²SCAN+rVV10, if one atom had filled and empty levels close together. A molecule with a small gap was tried at other total moments. Other methods began from r²SCAN+rVV10's moments, and on a slab kept an open shell's total. The lowest state is given, and that search can miss a lower one. The values in HSE06-D3(BJ), rev-vdW-DF2 and RPBE are such single points on r²SCAN+rVV10's structures, and not those methods' own minima or saddles. RPBE has no dispersion term, so can put a state that dispersion binds, as it does a large adsorbed molecule, far too high. Short launches in RPBE start each run, seed its spins, and print the charges of r²SCAN+rVV10's orbitals, which they then hold still. Their energies and forces, of which VASP can warn, aren't used.", "search": "Paths were searched with the potential PET-MAD (PET-MAD-S 1.6, learned from r²SCAN without spin), with D3(BJ) added. From 16 choices of reacting atoms it relaxed 224 poses with the bonds half made, tried to climb from 33 of them to saddles, and drove the bonds from 20 other starts, and found 10 paths, repeats included. The choices were of these sorts: at an OH bonded to one Hf, with that group's own hydrogen; at an OH bonded to two Hf, with that group's own hydrogen; at an OH bonded to two Hf, with the proton of a neighbour, an OH bonded to one Hf; at an OH bonded to one Hf, with the proton of a neighbour, an OH bonded to two Hf; at an O atom bonded to three Hf, with the proton of a neighbour, an OH bonded to two Hf; at an O atom bonded to three Hf, with the proton of a neighbour, an OH bonded to one Hf. A second learned potential made 170 further searches for saddles and relaxed 200 poses of the adsorbed gas. 6 of the lowest paths were then tried in DFT. The record gives one that runs downhill from the gas if there is one, and otherwise the lowest, preferring those without side reactions. Each saddle has a negative curvature in DFT, and was followed down on both sides. A lower path, or another reaction altogether, may exist. Any barrier between the gas and the path's start wasn't searched for in DFT.", "zero_point_terms": "They are harmonic, from the vibrations of 12 atoms at and around the reacting bonds, with all the others held. Each is for r²SCAN+rVV10's own states, and needn't suit a method whose value is between others. DFT's are from central differences of 0.03 Å, which soften the turning of an X–H, so that a free H₂'s or HF's reads up to about 200i cm⁻¹. "}, "known_errors": ["This sort of step missed our check against measurements. Against 4 measured apparent activation energies, of silanes with silica's OH and of water with Al–CH₃, with zero-point terms added, r²SCAN+rVV10 was off by 0.27 eV on average (31% of their mean size), and too low in 2. On the same structures the error was 0.26 eV (30%) in HSE06-D3(BJ), 0.28 eV (33%) in rev-vdW-DF2, 0.48 eV (56%) in RPBE. Of 5 differences over 0.3 eV between those cases, r²SCAN+rVV10 had the right sign in 3, and was off by 0.45 eV (55%) on average. One reference was measured in supercritical CO₂, and one is our slope through two measured rates. No barrier of a metal precursor, or on a nitride, was checked. As a rough test of energies, one molecule's ligand exchanges in r²SCAN+rVV10 released this share of a whole cycle's measured heat, which includes the film's condensation: 72% for Al₂O₃. These checks, and any counts of repeated searches, are from calculations in our DFT code, another code. On our DFT code's structures for 81 cases, VASP's barriers and energies differed from that code's by a mean 0.016 eV in r²SCAN+rVV10 (1.4% of their mean size), by 0.009 eV or less in HSE06-D3(BJ) and RPBE (under 1%), and by 0.031 eV in rev-vdW-DF2 (3%). In the 38 quickest of 64 cases that were repeated whole, r²SCAN+rVV10's values differed by a median 0.013 eV (1%). But three of those searches ended with another path or site, and had values up to fourfold, or 1.5 eV, apart.", "In 97 random steps of this kind, searched with one potential, a second search with twice the tries found a path more than 0.1 eV lower, or one with no barrier, in 16, where barriers averaged 0.9 eV. Three slower ones hadn't ended, and neither search can find a mechanism that wasn't among its routes.", "In our DFT code, a finer k-mesh moved barriers and reaction energies by under 0.01 eV on average (under 1%), and by 0.17 eV at most.", "Energies are electronic ones, extrapolated to no smearing, with no zero-point, thermal or entropy terms and no spin–orbit coupling. They hold for this slab and coverage, and the slab's size wasn't varied for this case."], "doubts": ["Some of these results are doubtful; see the notes after them."], "reacting_bonds": {"site_and_mechanism": "at an OH bonded to two Hf, with the proton of a neighbour, an OH bonded to one Hf", "bonds_to_form": ["H124–Cl129", "Ge127–O115"], "bonds_to_break": ["O121–H124", "Ge127–Cl129"]}, "outcome": "Two saddles were found on the path. The path's largest rise is from intermediate 1 to the products apart.", "values": [{"quantity": "barrier", "definition": "The energy of saddle 2 less that of intermediate 1. It's the path's largest rise from a minimum to a later saddle.", "eV": {"r²SCAN+rVV10": 1.1, "HSE06-D3(BJ)": 1.22, "rev-vdW-DF2": 0.99, "RPBE": 0.99}, "agreement": "The slab's 3 methods with dispersion span 0.23 eV, or 21% of r²SCAN+rVV10's value.", "zero_point_term_to_add_eV": {"r²SCAN+rVV10": -0.11}}, {"quantity": "saddle's energy from the gas", "definition": "The energy of saddle 2 less that of the reactants apart. It's negative where the saddle lies below the gas's level.", "eV": {"r²SCAN+rVV10": -0.97, "HSE06-D3(BJ)": -1.02, "rev-vdW-DF2": -0.73, "RPBE": 0.73}, "agreement": "The slab's 3 methods with dispersion agree on the sign, and span 0.29 eV, or 30% of r²SCAN+rVV10's value. RPBE, without dispersion, has the opposite sign to r²SCAN+rVV10.", "zero_point_term_to_add_eV": {"r²SCAN+rVV10": -0.07}}, {"quantity": "reverse barrier, out of an earlier well", "definition": "The energy of saddle 1 less that of intermediate 1. It's the largest such rise on the way back from the path's end. Intermediate 1 comes before the step's own change is complete, and from the path's end back to it the largest rise is only 0.07 eV in r²SCAN+rVV10.", "eV": {"r²SCAN+rVV10": 0.73, "HSE06-D3(BJ)": 0.79, "rev-vdW-DF2": 0.66, "RPBE": 0.61}, "agreement": "The slab's 3 methods with dispersion span 0.13 eV, or 18% of r²SCAN+rVV10's value.", "zero_point_term_to_add_eV": {"r²SCAN+rVV10": -0.01}}, {"quantity": "largest rise", "definition": "Each method's own largest rise from one state to a later one, between the reactants and the products, among the states that it calculated. In r²SCAN+rVV10 it's from intermediate 1 to the products apart.", "eV": {"r²SCAN+rVV10": 1.7, "HSE06-D3(BJ)": 1.82, "rev-vdW-DF2": 1.51, "RPBE": 0.99}, "agreement": "The slab's 3 methods with dispersion span 0.31 eV, or 18% of r²SCAN+rVV10's value.", "zero_point_term_to_add_eV": {"r²SCAN+rVV10": -0.15}}, {"quantity": "adsorption energy", "definition": "The energy of the adsorbed complex less that of the reactants apart. It's negative where the gas binds, before it reacts. Places near the reacting sites were searched, and DFT also began from the lowest pose of a separate search over the whole face.", "eV": {"r²SCAN+rVV10": -1.53, "HSE06-D3(BJ)": -1.62, "rev-vdW-DF2": -1.16, "RPBE": 0.5}, "agreement": "The slab's 3 methods with dispersion agree on the sign, and span 0.46 eV, or 30% of r²SCAN+rVV10's value. RPBE, without dispersion, has the opposite sign to r²SCAN+rVV10.", "zero_point_term_to_add_eV": {"r²SCAN+rVV10": 0.04}}, {"quantity": "reaction energy", "definition": "The energy of the products apart less that of the reactants apart. It's negative where the step releases energy. The surface after was relaxed from this path's end, and may not be in its lowest form.", "eV": {"r²SCAN+rVV10": -0.36, "HSE06-D3(BJ)": -0.42, "rev-vdW-DF2": -0.21, "RPBE": 0.72}, "agreement": "The slab's 3 methods with dispersion agree on the sign, and span 0.21 eV, or 58% of r²SCAN+rVV10's value. RPBE, without dispersion, has the opposite sign to r²SCAN+rVV10.", "zero_point_term_to_add_eV": {"r²SCAN+rVV10": -0.1}}, {"quantity": "reaction energy to the lowest product found", "definition": "The same equation's energy, to the lowest product of a separate search over sites and conformers, which a learned potential proposed and DFT relaxed. No path to that product was calculated. This case's series take this value. Its route or site, before it relaxed: at an O atom bonded to three Hf, with the proton of a neighbour, an OH bonded to one Hf. In it O109 is bonded to Ge127, Hf107, Hf100 and Hf97; O121 is bonded to Ge127 and Hf97; Ge127 is bonded to O121, O109, Cl131, Cl130 and Cl129.", "eV": {"r²SCAN+rVV10": -0.88, "HSE06-D3(BJ)": -1.01, "rev-vdW-DF2": -0.64, "RPBE": 0.45}, "agreement": "The slab's 3 methods with dispersion agree on the sign, and span 0.37 eV, or 42% of r²SCAN+rVV10's value. RPBE, without dispersion, has the opposite sign to r²SCAN+rVV10."}, {"quantity": "reaction energy before anything leaves", "definition": "The energy of the path's end less that of the reactants apart.", "eV": {"r²SCAN+rVV10": -1.03, "HSE06-D3(BJ)": -1.08, "rev-vdW-DF2": -0.81, "RPBE": 0.68}, "agreement": "The slab's 3 methods with dispersion agree on the sign, and span 0.27 eV, or 26% of r²SCAN+rVV10's value. RPBE, without dispersion, has the opposite sign to r²SCAN+rVV10.", "zero_point_term_to_add_eV": {"r²SCAN+rVV10": -0.04}}, {"quantity": "desorption energy of what leaves", "definition": "The energy of the products apart less that of the path's end. It includes the surface's relaxation afterwards, and no barrier to it was searched for.", "eV": {"r²SCAN+rVV10": 0.67, "HSE06-D3(BJ)": 0.66, "rev-vdW-DF2": 0.59, "RPBE": 0.03}, "agreement": "The slab's 3 methods with dispersion agree on the sign, and span 0.08 eV, or 12% of r²SCAN+rVV10's value.", "zero_point_term_to_add_eV": {"r²SCAN+rVV10": -0.06}}], "rate_constants": {"about": "log₁₀ of rates in s⁻¹ over one saddle at one site, by harmonic transition-state theory. Each takes its method's energies, and r²SCAN+rVV10's quantum vibrations of the atoms that the zero-point terms cover, with those under 50 cm⁻¹ raised to that. The spread is that of the methods with dispersion. It isn't the whole error, since tunnelling, other paths, anharmonic motion and the other atoms' entropy are left out. None is given where a barrier is too low for the theory, or from a molecule that the method binds by under 3kT. They haven't been checked against measurements, and aren't rates of growth or etching.", "tables": [{"of": "From intermediate 1 over saddle 2. The products lie above this saddle, so the whole step can be far slower.", "rates": [{"celsius": 100, "log10_per_second": {"r²SCAN+rVV10": -0.1, "HSE06-D3(BJ)": -1.8, "rev-vdW-DF2": 1.3, "RPBE": 1.3}, "spread_in_decades": 3.1}, {"celsius": 200, "log10_per_second": {"r²SCAN+rVV10": 2.8, "HSE06-D3(BJ)": 1.5, "rev-vdW-DF2": 3.9, "RPBE": 3.9}, "spread_in_decades": 2.4}, {"celsius": 300, "log10_per_second": {"r²SCAN+rVV10": 4.7, "HSE06-D3(BJ)": 3.6, "rev-vdW-DF2": 5.6, "RPBE": 5.6}, "spread_in_decades": 2.0}, {"celsius": 400, "log10_per_second": {"r²SCAN+rVV10": 6.0, "HSE06-D3(BJ)": 5.1, "rev-vdW-DF2": 6.8, "RPBE": 6.8}, "spread_in_decades": 1.7}]}, {"of": "Backwards from intermediate 1 over saddle 1.", "rates": [{"celsius": 100, "log10_per_second": {"r²SCAN+rVV10": 2.7, "HSE06-D3(BJ)": 1.9, "rev-vdW-DF2": 3.7, "RPBE": 4.3}, "spread_in_decades": 1.8}, {"celsius": 200, "log10_per_second": {"r²SCAN+rVV10": 4.8, "HSE06-D3(BJ)": 4.2, "rev-vdW-DF2": 5.6, "RPBE": 6.1}, "spread_in_decades": 1.4}, {"celsius": 300, "log10_per_second": {"r²SCAN+rVV10": 6.2, "HSE06-D3(BJ)": 5.7, "rev-vdW-DF2": 6.8, "RPBE": 7.2}, "spread_in_decades": 1.1}, {"celsius": 400, "log10_per_second": {"r²SCAN+rVV10": 7.1, "HSE06-D3(BJ)": 6.7, "rev-vdW-DF2": 7.7, "RPBE": 8.0}, "spread_in_decades": 1.0}]}]}, "notes": ["Where two minima follow each other on the path, the saddle between them wasn't located. They can differ in conformation or in bonding.", "HSE06-D3(BJ)'s exact exchange is on VASP's coarser grid (PRECFOCK = Fast). "], "states": {"about": "All of these are r²SCAN+rVV10's, unless a key names another method. An atom's number is its place in the cell, and a bonded neighbour is any atom within about 1.3 times the sum of the covalent radii, which at a saddle can be a mere contact. Energies count from the surface before the step, with any arriving gas far away. An imaginary wavenumber is from DFT's curvature along a direction that the optimiser's model gave, so its size is roughly a lower limit. Stiff vibrations are the harmonic ones above 1300 cm⁻¹, of the atoms around the reacting bonds alone. A slab's gap and edges are those of the whole thin slab at its k-points, surface states and underside included, so they aren't the material's own. Where a molecule has no bound empty level, its LUMO is a state of its box. The dipole is the whole cell's, and is positive where its positive end is on top. Bader's charges are from VASP's smooth valence density, in basins that critic2 found, and in tests lay up to 0.23 e from those of our DFT code (about 6% of Si's, and 10% of H's). ", "in_order": [{"state": "the surface before the step", "is": "a minimum", "lengths_Å": {"O121–H124": 0.96}, "stiff_vibrations_per_cm": [3113, 3812], "bonded_neighbours_Å": {"O115": "H118 1.00, Hf108 2.12, Hf92 2.16", "O121": "H124 0.96, Hf97 2.04", "H124": "O121 0.96"}, "bader_charges_e": {"O115": -1.34, "O121": -1.29, "H124": 0.61}, "gap_eV": {"r²SCAN+rVV10": 4.84, "HSE06-D3(BJ)": 5.93}, "band_edges_from_the_vacuum_eV": {"r²SCAN+rVV10": {"highest_filled": -7.02, "lowest_empty": -2.18}, "HSE06-D3(BJ)": {"highest_filled": -7.75, "lowest_empty": -1.82}}, "dipole_e_Å": 0.01}, {"state": "the arriving gas", "is": "a molecule of GeCl₄", "lengths_Å": {"Ge127–Cl129": 2.11}, "bonded_neighbours_Å": {"Ge127": "Cl131 2.11, Cl129 2.11, Cl130 2.12, Cl128 2.12", "Cl129": "Ge127 2.11"}, "bader_charges_e": {"Ge127": 1.94, "Cl129": -0.48}, "homo_lumo_gap_eV": {"r²SCAN+rVV10": 5.28, "HSE06-D3(BJ)": 6.34}}, {"state": "the adsorbed complex", "is": "a minimum off the path, the lowest that was found with the gas whole, which may lie at another site", "energy_eV": -1.53, "lengths_Å": {"Ge127–Cl129": 2.26, "Cl131–Hf107": 2.54, "Ge127–O121": 1.92}, "stiff_vibrations_per_cm": [3426, 3770], "bonded_neighbours_Å": {"Hf107": "O96 2.03, O83 2.06, O116 2.16, O114 2.16, O85 2.17, O109 2.49, Cl131 2.54", "O121": "H124 0.96, Ge127 1.92, Hf97 2.15", "Ge127": "O121 1.92, O109 1.97, Cl128 2.22, Cl130 2.25, Cl129 2.26, Cl131 2.41", "Cl129": "Ge127 2.26", "Cl131": "Ge127 2.41, Hf107 2.54"}, "bader_charges_e": {"Hf107": 2.64, "O121": -1.29, "Ge127": 2.12, "Cl129": -0.6, "Cl131": -0.6, "sum over the atoms from the gas": -0.18}, "gap_eV": {"r²SCAN+rVV10": 3.76, "HSE06-D3(BJ)": 4.78}, "dipole_e_Å": -0.61, "other_bonds_since_the_reactants": "Hf106–O122, Hf107–Cl131, O109–Ge127 and O121–Ge127 formed"}, {"state": "the path's start", "is": "a minimum", "energy_eV": -1.34, "lengths_Å": {"H124–Cl129": 2.55, "Ge127–O115": 1.8, "O121–H124": 0.97, "Ge127–Cl129": 2.34}, "other_bonds_since_the_reactants": "Hf97–Cl129, Hf107–O121, Hf108–Cl131 and H118–O121 formed, and Hf97–O121 and O115–H118 parted"}, {"state": "saddle 1", "is": "a saddle", "energy_eV": -1.33, "lengths_Å": {"H124–Cl129": 2.46, "Ge127–O115": 1.79, "O121–H124": 0.97, "Ge127–Cl129": 2.45}, "angles_deg": {"O121–H124–Cl129": 141, "Ge127–Cl129–H124": 150, "Cl129–Ge127–O115": 85}, "stiff_vibrations_per_cm": [1564, 3644, 3768], "bonded_neighbours_Å": {"O115": "Ge127 1.79, Hf92 2.12, Hf108 2.18", "O121": "H118 0.97, H124 0.97, Hf107 2.26", "H124": "O121 0.97", "Ge127": "O115 1.79, Cl128 2.17, Cl130 2.19, Cl131 2.25, Cl129 2.45", "Cl129": "Ge127 2.45, Hf97 2.73"}, "bader_charges_e": {"O115": -1.27, "O121": -1.32, "H124": 0.7, "Ge127": 2.04, "Cl129": -0.64}, "gap_eV": {"r²SCAN+rVV10": 3.43, "HSE06-D3(BJ)": 4.54}, "dipole_e_Å": -0.25, "other_bonds_since_the_reactants": "Hf97–Cl129, Hf107–O121, Hf108–Cl131 and H118–O121 formed, and Hf97–O121 and O115–H118 parted"}, {"state": "intermediate 1", "is": "a minimum", "energy_eV": -2.07, "lengths_Å": {"H124–Cl129": 2.08, "Ge127–O115": 1.72, "O121–H124": 0.99, "Ge127–Cl129": 3.98}, "stiff_vibrations_per_cm": [1593, 3249, 3707], "bonded_neighbours_Å": {"O115": "Ge127 1.72, Hf92 2.19, Hf108 2.23", "O121": "H118 0.97, H124 0.99, Hf107 2.24", "H124": "O121 0.99", "Ge127": "O115 1.72, Cl130 2.10, Cl128 2.15, Cl131 2.17", "Cl129": "Hf97 2.53"}, "bader_charges_e": {"O115": -1.27, "O121": -1.33, "H124": 0.69, "Ge127": 2.08, "Cl129": -0.71}, "gap_eV": {"r²SCAN+rVV10": 3.59, "HSE06-D3(BJ)": 4.66}, "dipole_e_Å": -0.01, "other_bonds_since_the_reactants": "Hf97–Cl129, Hf107–O121, Hf108–Cl131 and H118–O121 formed, and Hf97–O121 and O115–H118 parted"}, {"state": "intermediate 2", "is": "a minimum", "energy_eV": -1.72, "lengths_Å": {"H124–Cl129": 2.11, "Ge127–O115": 1.74, "O121–H124": 1.0, "Ge127–Cl129": 5.0}, "other_bonds_since_the_reactants": "Hf100–Cl129, Hf102–Cl128, Hf108–Cl131 and H118–O121 formed, and O115–H118 parted"}, {"state": "saddle 2", "is": "a saddle", "energy_eV": -0.97, "lengths_Å": {"H124–Cl129": 1.29, "Ge127–O115": 1.72, "O121–H124": 2.72, "Ge127–Cl129": 5.19}, "angles_deg": {"O121–H124–Cl129": 138, "Ge127–Cl129–H124": 110, "Cl129–Ge127–O115": 65}, "imaginary_wavenumber_per_cm": 234, "stiff_vibrations_per_cm": [2805, 3742], "bonded_neighbours_Å": {"O115": "Ge127 1.72, Hf92 2.20, Hf108 2.24", "O121": "H118 0.97, Hf97 2.21, Hf107 2.29", "H124": "Cl129 1.29", "Ge127": "O115 1.72, Cl130 2.11, Cl128 2.15, Cl131 2.17", "Cl129": "H124 1.29, Hf100 2.88"}, "bader_charges_e": {"O115": -1.27, "O121": -1.3, "H124": 0.37, "Ge127": 2.07, "Cl129": -0.35}, "gap_eV": {"r²SCAN+rVV10": 3.53, "HSE06-D3(BJ)": 4.67}, "dipole_e_Å": 0.18, "other_bonds_since_the_reactants": "Hf100–Cl129, Hf102–Cl128, Hf107–O121, Hf108–Cl131 and H118–O121 formed, and O115–H118 parted"}, {"state": "the path's end", "is": "a minimum", "energy_eV": -1.03, "lengths_Å": {"H124–Cl129": 1.32, "Ge127–O115": 1.72, "O121–H124": 3.36, "Ge127–Cl129": 5.6}, "stiff_vibrations_per_cm": [2386, 3751], "bonded_neighbours_Å": {"O115": "Ge127 1.72, Hf92 2.20, Hf108 2.24", "O121": "H118 0.97, Hf97 2.19, Hf107 2.28", "H124": "Cl129 1.32", "Ge127": "O115 1.72, Cl130 2.11, Cl128 2.14, Cl131 2.17", "Cl129": "H124 1.32, Hf100 2.91"}, "bader_charges_e": {"O115": -1.27, "O121": -1.29, "H124": 0.42, "Ge127": 2.07, "Cl129": -0.42}, "gap_eV": {"r²SCAN+rVV10": 3.53, "HSE06-D3(BJ)": 4.66}, "dipole_e_Å": 0.14, "other_bonds_since_the_reactants": "Hf100–Cl129, Hf102–Cl128, Hf107–O121, Hf108–Cl131 and H118–O121 formed, and O115–H118 parted"}, {"state": "the surface after the step", "is": "a minimum", "lengths_Å": {"Ge127–O115": 1.72}, "stiff_vibrations_per_cm": [3750], "bonded_neighbours_Å": {"O115": "Ge127 1.72, Hf92 2.20, Hf108 2.25", "O121": "H118 0.96, Hf97 2.18, Hf107 2.29", "Ge127": "O115 1.72, Cl130 2.11, Cl128 2.15, Cl131 2.16"}, "bader_charges_e": {"O115": -1.27, "O121": -1.3, "Ge127": 2.07}, "gap_eV": {"r²SCAN+rVV10": 3.54, "HSE06-D3(BJ)": 4.68}, "band_edges_from_the_vacuum_eV": {"r²SCAN+rVV10": {"highest_filled": -6.82, "lowest_empty": -3.28}, "HSE06-D3(BJ)": {"highest_filled": -7.54, "lowest_empty": -2.86}}, "dipole_e_Å": 0.13, "other_bonds_since_the_reactants": "Hf102–Cl128, Hf107–O121, Hf108–Cl131 and H118–O121 formed, and O115–H118 parted"}, {"state": "the leaving gas", "is": "a molecule of HCl", "lengths_Å": {"H124–Cl129": 1.28}, "stiff_vibrations_per_cm": [2974], "bonded_neighbours_Å": {"H124": "Cl129 1.28", "Cl129": "H124 1.28"}, "bader_charges_e": {"H124": 0.29, "Cl129": -0.29}, "homo_lumo_gap_eV": {"r²SCAN+rVV10": 7.8, "HSE06-D3(BJ)": 8.31}}]}, "structures": {"about": "Positions in Å of the reacting groups and the atoms that hold them, with the vacuum along +z. The slab is periodic in its plane, so two bonded atoms may be printed a cell apart. The minima and saddles are r²SCAN+rVV10's.", "the path's start": "Hf92 7.73 5.34 14.49; Hf97 8.27 9.29 14.66; Hf100 10.75 6.87 14.79; Hf102 4.48 3.23 14.78; Hf107 4.32 -0.18 15.13; Hf108 4.97 7.17 15.11; O115 6.73 6.33 16.06; H118 9.94 11.55 17.50; O121 10.54 10.83 17.28; H124 10.21 10.00 17.66; Ge127 6.90 6.58 17.84; Cl128 7.58 4.55 18.18; Cl129 8.19 8.47 17.35; Cl130 7.05 7.14 19.96; Cl131 4.69 7.16 17.80", "saddle 1": "Hf92 7.74 5.34 14.48; Hf97 8.26 9.29 14.67; Hf100 10.75 6.87 14.79; Hf102 4.48 3.23 14.79; Hf107 4.32 -0.18 15.13; Hf108 4.97 7.17 15.10; O115 6.75 6.35 16.06; H118 9.93 11.55 17.48; O121 10.51 10.81 17.27; H124 10.11 9.98 17.59; Ge127 6.88 6.54 17.83; Cl128 7.33 4.44 18.16; Cl129 8.11 8.59 17.31; Cl130 7.25 7.11 19.91; Cl131 4.71 7.17 17.84", "saddle 2": "Hf92 7.77 5.33 14.46; Hf97 8.35 9.38 14.74; Hf100 10.76 6.82 14.84; Hf102 4.49 3.23 14.81; Hf107 4.23 -0.18 15.15; Hf108 4.99 7.21 15.05; O115 6.66 6.19 16.15; H118 8.89 11.13 16.89; O121 9.32 10.39 16.45; H124 11.06 8.47 17.30; Ge127 6.10 5.59 17.66; Cl128 5.19 3.64 17.81; Cl129 11.02 7.24 17.68; Cl130 7.61 5.65 19.13; Cl131 4.56 7.05 18.07", "the path's end": "Hf92 7.77 5.33 14.46; Hf97 8.34 9.38 14.73; Hf100 10.76 6.84 14.84; Hf102 4.49 3.23 14.81; Hf107 4.20 -0.18 15.15; Hf108 4.99 7.21 15.06; O115 6.66 6.19 16.15; H118 8.87 11.11 16.87; O121 9.30 10.38 16.42; H124 12.03 8.54 17.12; Ge127 6.11 5.59 17.67; Cl128 5.22 3.64 17.83; Cl129 11.37 7.50 17.62; Cl130 7.62 5.69 19.14; Cl131 4.55 7.05 18.07"}, "notes_on_the_results": {"doubts": ["By the path's start, O115–H118 parted too. The equation doesn't show that, and the energies include it.", "At saddle 2 none of the step's own bonds is clearly forming or breaking: each is either well beyond a bond's length or little changed by the unstable mode, in which H124 moves most. So it's either a very loose saddle or that of another motion on the way, such as a group's turning. Values that rest on it are this path's, and a better path may lie lower.", "This path's product lies 0.5 eV above the lowest that was found in r²SCAN+rVV10, so the rise to it is this path's alone, and the step's may be far lower.", "The barrier counts from a well 0.53 eV below the whole adsorbed gas, in which a ligand has passed to the surface (Hf97–Cl129 formed). It isn't that of a direct exchange."]}, "run_times": ["search for the step's paths with the learned potential PET-MAD and D3(BJ) (131 atoms): 8,586 s on 16 vCPUs (AMD EPYC).", "first guesses at the step's saddles with the learned potential PET-MAD and D3(BJ) (131 atoms): 676 s on 16 vCPUs (AMD EPYC).", "searches for saddles and their ends with a learned potential, and not DFT, 3 runs (131 atoms): 32 to 504 s each on one shared H100.", "turning groups about their bonds, with no energies: 3 s on 4 vCPUs (Intel Xeon).", "relaxations with a learned potential, and not DFT, 2 runs (129 to 131 atoms): 23 to 31 s each on one shared H100.", "checks of the proposed structures with the learned potential PET-MAD and D3(BJ), 2 runs (131 atoms): 45 to 505 s each on 8 vCPUs (AMD EPYC).", "r²SCAN+rVV10 relaxation in VASP, with the learned potential PET-MAD choosing the steps, 10 runs (126 to 131 atoms): 494 to 1,217 s each on 32 vCPUs (AMD EPYC, Intel Xeon).", "r²SCAN+rVV10 single point in VASP, after a rough start in RPBE, 16 runs (126 to 131 atoms): 447 to 1,185 s each on 32 vCPUs (AMD EPYC, Intel Xeon).", "r²SCAN+rVV10 relaxation of a molecule in VASP, with the learned potential PET-MAD choosing the steps, 2 runs (2 to 5 atoms): 80 to 146 s each on 8 vCPUs (AMD EPYC).", "r²SCAN+rVV10 single point of a molecule in VASP, after a rough start in RPBE, 2 runs (2 to 5 atoms): 85 to 190 s each on 8 vCPUs (AMD EPYC).", "r²SCAN+rVV10 search for saddles and their ends in VASP, with the learned potential PET-MAD choosing the steps (131 atoms): 15,487 s on 32 vCPUs (AMD EPYC).", "search for the lowest product with the learned potential PET-MAD and D3(BJ) (131 atoms): 566 s on 16 vCPUs (AMD EPYC).", "rev-vdW-DF2 single point in VASP, after a rough start in RPBE, 8 runs (126 to 131 atoms): 262 to 797 s each on 16 vCPUs (AMD EPYC).", "RPBE single point in VASP, after a rough start in RPBE, 8 runs (126 to 131 atoms): 269 to 916 s each on 16 vCPUs (AMD EPYC).", "HSE06-D3(BJ) single point in VASP, after a rough start in RPBE, 8 runs (126 to 131 atoms): 1,505 to 4,739 s each on 32 vCPUs (AMD EPYC, Intel Xeon).", "rev-vdW-DF2 single point of a molecule in VASP, after a rough start in RPBE, 2 runs (2 to 5 atoms): 53 to 60 s each on 8 vCPUs (AMD EPYC, Intel Xeon).", "RPBE single point of a molecule in VASP, after a rough start in RPBE, 2 runs (2 to 5 atoms): 19 to 39 s each on 8 vCPUs (AMD EPYC).", "HSE06-D3(BJ) single point of a molecule in VASP, after a rough start in RPBE, 2 runs (2 to 5 atoms): 25 to 40 s each on 8 vCPUs (AMD EPYC, Intel Xeon).", "r²SCAN+rVV10 force constants by finite differences in VASP, 7 runs (126 to 131 atoms): 6,186 to 11,126 s each on 32 vCPUs (AMD EPYC, Intel Xeon).", "r²SCAN+rVV10 force constants by finite differences in VASP, 2 runs (2 to 5 atoms): 384 to 1,333 s each on 8 vCPUs (AMD EPYC)."]}